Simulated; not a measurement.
{"formula": "LaMgAg", "space_group": "P-62m", "property": "electron–phonon coupling and superconductivity", "method": {"name": "Harmonic phonons and their coupling to the electrons by linear response in r²SCAN, without spin–orbit coupling, and then the isotropic Eliashberg equations, with an assumed μ* of 0.13, the conventional value (arXiv:cond-mat/9604124), which we take at the phonons' root mean square energy", "program": "dft", "known_error": "In our tests on 39 superconductors it gave 0.3 to 5.5 times the measured transition temperature, and typically 1.3 times, on 20 its λ was typically 1.5 times the value inferred from experiment, and a few metals that hardly superconduct, or don't, got transitions of up to 12 K."}, "notes": ["The mesh of phonons stands for a supercell 13 Å wide. The electrons' smearing of 0.4 eV, with which the phonons were calculated, can hide a weak charge-density wave. For the sums over the Fermi surface, the phonons and their coupling were interpolated onto a much denser mesh.", "Our own script gets the gap at 0 K, which is Δ and not 2Δ, from the isotropic transition by Mitrović's fit, the coherence length from that gap, and the penetration depth from λ and the plasma energy, as means over directions for a crystal without defects."], "values": {"electron_phonon_coupling_lambda": 0.67, "lambda_by_the_element_that_moves": {"La": 0.32, "Mg": 0.09, "Ag": 0.26}, "three_lowest_branches_share_of_lambda_percent": 28, "most_strongly_coupled_share_of_the_zone_that_gives_half_of_lambda_percent": 46, "superconducting_temperature_K": 2.1, "superconducting_temperature_at_other_mu_star_K": {"0.10": 2.9, "0.16": 1.5}, "superconducting_temperature_anisotropic_K": 2.2, "superconducting_temperature_by_mcmillans_formula_K": 2.4, "superconducting_temperature_by_allen_and_dynes_formula_K": 2.4, "superconducting_gap_meV": 0.33, "gap_spread_percent": 22, "london_penetration_depth_nm": 81, "coherence_length_nm": 120, "sommerfeld_coefficient_with_phonon_enhancement_mJ_per_K2_per_mol_of_formula_units": 12, "states_of_both_spins_at_fermi_level_per_eV_per_atom": 1.05, "plasma_energy_eV": 3.1, "root_mean_square_fermi_speed_1e6_m_per_s": 0.31, "coupling_weighted_logarithmic_mean_phonon_energy_meV": 8.6, "coupling_weighted_root_mean_square_phonon_energy_meV": 11, "lambda_times_mean_square_phonon_energy_meV2": 87, "phonon_energy_below_which_half_of_lambda_lies_meV": 8.2, "highest_phonon_energy_meV": 29}, "structure": {"cell": {"a": 7.976, "c": 4.301}, "sites": [["La", "3f", 0.4176, 0, 0], ["Mg", "3g", 0.7645, 0, 0.5], ["Ag", "1a", 0, 0, 0], ["Ag", "2d", "1/3", "2/3", 0.5]], "relaxed_in": "r²SCAN", "starting_structure": "a calculated one from the Materials Project"}, "ground_state": {"method": "r²SCAN", "program": "dft", "energy_above_hull_meV_per_atom": 0, "magnetic_order": "none"}, "notes_on_the_results": {"notes": ["The anisotropic transition temperature is from equations that let the gap vary over the Fermi surface, and follow the density of states away from the Fermi level. At a quarter of that temperature, the middle 90% of the states at the Fermi level have gaps of 0.30 to 0.38 meV, a spread of 22% of their mean.", "With an eighth of the points on the mesh for the Fermi surface, λ comes out within 1%, and the transition within 0.1 K. The density of states on the mesh for the Fermi surface is 4% below the converged one, so λ is probably about as much too low. The figure that is given for the states at the Fermi level is the converged one, and not the mesh's. The phonons' own mesh wasn't refined. At q = (0, 0, 0.5) and q = (0.5, 0, 0.5) in the reciprocal axes of the cell that is given, where a distortion would double the primitive cell, the phonons are merely interpolated, so an instability there could be missed."]}, "run_times": {"this_property": ["r²SCAN single point, 2 runs (9 atoms): 9 s (54 k-points) and 30 s (588 k-points) on 4 vCPUs (AMD EPYC).", "r²SCAN relaxation (9 atoms, 225 k-points, 2 steps): 19 s on 4 vCPUs (AMD EPYC).", "r²SCAN DFPT electron–phonon coupling with its ground state, Boltzmann resistivity and Eliashberg equations (9 atoms, 324 k-points, 12-point q-mesh, 6,144-point fine k- and q-mesh): 7.8 min on 60 vCPUs (AMD EPYC).", "Together these used 7.9 vCPU-hours."]}}